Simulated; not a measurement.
{"formula": "Na2Mn2(C2O4)3·2H2O", "space_group": "P2_1/c", "property": "band gap", "method": {"name": "HSE06, without phonons or spin–orbit coupling", "program": "dft"}, "notes": ["Whether the gap is direct is judged in the zone of the magnetic cell, which is twice as large as the crystal's primitive cell and folds its bands.", "Excitations within a partly filled d shell can absorb light far below this gap.", "The remaining notes are on the crystal's structure and ground state.", "r²SCAN+U+rVV10 can choose the wrong magnetic order, or give one to a crystal that really has none."], "values": {"band_gap_eV": 4.06, "gap_type": "direct", "least_direct_gap_eV": 4.06, "sizes_of_the_largest_moments_within_atomic_spheres_μB": {"Mn": 4.26}}, "structure": {"cell": {"a": 5.931, "b": 15.628, "c": 7.014, "beta": 99.76}, "sites": [["Na", "4e", 0.0337, 0.1809, 0.1995], ["Mn", "4e", 0.2317, 0.102, 0.7981], ["H", "4e", 0.3306, 0.0222, 0.1505], ["H", "4e", 0.4602, 0.1133, 0.1616], ["C", "4e", 0.006, 0.5378, 0.0718], ["C", "4e", 0.29, 0.6577, 0.7009], ["C", "4e", 0.4413, 0.7389, 0.7432], ["O", "4e", 0.0782, 0.6694, 0.6552], ["O", "4e", 0.0912, 0.1059, 0.491], ["O", "4e", 0.1104, 0.526, 0.241], ["O", "4e", 0.3186, 0.0818, 0.1066], ["O", "4e", 0.3505, 0.2301, 0.7699], ["O", "4e", 0.3489, 0.6941, 0.2874], ["O", "4e", 0.3939, 0.5872, 0.7158]], "relaxed_in": "r²SCAN+U+rVV10 (U = 1.7 eV on Mn)", "starting_structure": "a measured one from the Crystallography Open Database"}, "ground_state": {"method": "r²SCAN+U+rVV10", "program": "dft", "energy_above_hull_meV_per_atom": 83, "band_gap_eV": 2.8, "magnetic_order": "antiferromagnetic"}, "notes_on_the_results": {"on_the_method": {"known_error": "We have no test on such salts of divalent manganese, and in our tests on ten ionic halides without moments, to which it gave 4 to 6 eV, HSE06 was 1.1 to 2.6 eV narrower than the measured band gap."}}, "run_times": {"this_property": ["HSE06 single point with band energies (112 atoms, 4 k-points, bands at 3 k-points, spin-polarised): 2.1 min on 32 vCPUs (AMD EPYC)."]}}